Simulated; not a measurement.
{"formula": "ZnGa2Se2S2", "space_group": "C2", "property": "piezoelectric response", "method": {"name": "r²SCAN, from the Berry phases and stresses of strained cells, the Born charges and the vibrations at Γ, at 0 K", "program": "dft", "known_error": "In our tests of r²SCAN on three crystals like wurtzite, d₃₃ was 2 to 20% from the measured one, and a soft crystal's coefficients, or those whose electrons' and atoms' parts largely cancel, can be much further off."}, "notes": ["The coefficients are the independent ones of one domain, in Voigt's notation, with x along a and y in the plane of a and b. e is for a held strain, and d for a free crystal. Both change sign in the inverted crystal.", "The remaining notes are on the crystal's structure and ground state.", "The gap in r²SCAN is typically 20 to 30% too narrow, by our tests."], "caution": "Some of these results are doubtful; see the notes after them.", "values": {"largest_longitudinal_e_C_per_m2": 0.14, "largest_longitudinal_d_pC_per_N": 1.6, "largest_shear_d_pC_per_N": 2.8, "size_of_hydrostatic_d_pC_per_N": 0.2, "largest_longitudinal_g_mV_m_per_N": 20.0, "largest_thickness_coupling_k2_percent": 0.2, "largest_shear_thickness_coupling_k2_percent": 0.4, "largest_clamped_film_e31f_C_per_m2": 0.11, "largest_harvesting_figure_GPa": 0.15, "e_C_per_m2": {"e14": -0.02, "e16": 0.11, "e21": 0.12, "e22": 0.02, "e23": -0.08, "e25": 0.0, "e34": -0.04, "e36": -0.02}, "d_pC_per_N": {"d14": -0.5, "d16": 2.8, "d21": 1.2, "d22": 0.3, "d23": -1.3, "d25": 0.0, "d34": -0.9, "d36": -0.5}, "elastic_constants_GPa": {"C11": 103, "C12": 37.5, "C13": 11.4, "C22": 74.4, "C23": 36.5, "C33": 85.5, "C44": 41.5, "C55": 18.6, "C66": 40.1, "C15": -1.5, "C25": -0.1, "C35": 0.7, "C46": 0.1}}, "structure": {"cell": {"a": 7.623, "b": 10.638, "c": 5.431, "beta": 134.11}, "sites": [["Zn", "2a", 0, 0, 0], ["Ga", "2a", 0, 0.4975, 0], ["Ga", "2b", 0, 0.7401, 0.5], ["Se", "4c", 0.2324, 0.3619, 0.4951], ["S", "4c", 0.2434, 0.6241, -0.0026]], "relaxed_in": "r²SCAN", "starting_structure": "a calculated one from the Open Quantum Materials Database"}, "ground_state": {"method": "r²SCAN", "program": "dft", "energy_above_hull_meV_per_atom": 6, "magnetic_order": "none"}, "notes_on_the_results": {"notes": ["The longitudinal e is largest in size along (x, y, z) = (0.80, 0.60, −0.07), at +0.14 C/m². Of that, −0.62 comes from the electrons with the atoms held, and +0.76 from the atoms' shifts.", "A plate's most nearly longitudinal thickness vibration has a coupling k² of up to 0.2%, with the plate's normal along (x, y, z) = (0.79, 0.61, −0.08). Along it, the static permittivity with the cell held is 9.1, and the stiffness against stretching is 106 GPa. A shear thickness vibration's k² is up to 0.4%, with the normal along (x, y, z) = (−0.99, 0.00, 0.13). Its motion is along (x, y, z) = (0.00, 1.00, 0.00), with an e of 0.11 C/m² in size and a stiffness at zero field of 40.1 GPa. The static permittivity along that normal is 8.9.", "In a film that its substrate holds in the plane, the transverse coefficient e₃₁,f, which is the charge on its faces for a stretch in the plane, is up to 0.11 C/m² in size, with the film's normal along b. With that normal, e₃₁,f is +0.11 C/m² for a stretch along (x, y, z) = (1.00, 0.00, −0.01), against −0.10 for one across that. Of the +0.11, −0.59 comes from the electrons with the atoms held, and +0.70 from the atoms' shifts. The harvesting figure e₃₁,f²/ε is up to 0.15 GPa, with the normal along b, where the film's relative permittivity is 9.5.", "In size, the largest longitudinal d is 1.6 pC/N, along (x, y, z) = (0.80, 0.60, −0.07). The largest voltage coefficient g of a plate with electrodes on its faces, which is d over the free crystal's permittivity, both along its normal, is 20.0 mV m/N, along (x, y, z) = (0.80, 0.59, −0.06). The largest shear coefficient of any cut is 2.8 pC/N in size, with the field along (x, y, z) = (−0.99, 0.00, 0.13), and the shear in a plane that contains the field. The hydrostatic coefficient, which is the polarisation that an equal pressure on all sides gives, is 0.2 pC/N in size. For a field along the polar axis, in whichever sense gives the larger result, the least of the three principal strain coefficients is −1.2 pC/N.", "The electrons' and the atoms' parts largely cancel, so e and the figures that follow from it are rough."]}, "run_times": {"this_property": ["r²SCAN DFPT Γ-point phonons, permittivity and Born charges with their ground state (7 atoms, 96 k-points, further k-points of its own for the field's response): 79 s on 16 vCPUs (Intel Xeon).", "r²SCAN single point with Berry-phase polarisation, 9 runs (7 atoms, 5×5×5 k-mesh): 11 to 59 s each on 4 vCPUs, summing to 3.2 min.", "Together these used 34 vCPU-minutes."]}}